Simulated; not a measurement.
{"formula": "Cr3RhP4", "space_group": "Pm", "property": "a calculation that gave no result", "of": {"calculation": "magnetocrystalline anisotropy", "settings": {"functional": "r2SCAN", "self-consistent": false}}, "method": {"name": "magnetocrystalline anisotropy, for the crystal as relaxed in r²SCAN", "program": "dft"}, "notes": ["The remaining notes are on the crystal's structure and ground state.", "r²SCAN puts the magnetic metals Cr, Fe and Co too low in energy beside many of their compounds, so one that has been made can seem unstable, most of all where that element is among its competing phases.", "r²SCAN can give a metal moments that are too large, or that the real one lacks, and can choose the wrong order."], "caution": "The crystal's structure or ground state is in some doubt; see the notes after the results.", "structure": {"cell": {"a": 5.345, "b": 3.447, "c": 5.954, "beta": 90.33}, "sites": [["Cr", "1a", 0, 0, 0], ["Cr", "1a", 0.5, 0, 0.0846], ["Cr", "1b", 0.5188, 0.5, 0.4892], ["Rh", "1b", 0.0168, 0.5, 0.586], ["P", "1a", 0.3163, 0, 0.715], ["P", "1a", 0.8147, 0, 0.3668], ["P", "1b", 0.2091, 0.5, 0.2111], ["P", "1b", 0.6937, 0.5, 0.8681]], "relaxed_in": "r²SCAN", "starting_structure": "a calculated one, made by putting other elements into a structure from the Materials Project or the Crystallography Open Database and relaxing it with the learned potential PET-OMat"}, "ground_state": {"method": "r²SCAN", "program": "dft", "energy_above_hull_meV_per_atom": 46, "magnetic_order": "ferrimagnetic"}, "notes_on_the_results": {"notes": ["The anisotropy is not settled, since the spins' response to spin–orbit coupling comes out unstable. An unstable response may be the method's fault, or the calculated collinear order may be no minimum.", "The remaining notes are on the crystal's structure and ground state.", "Against the structure on which the magnetic orders were first compared, the lowest one's relaxation strains the crystal by up to 1.5% and shifts atoms by up to 0.09 Å."]}, "run_times": {"this_calculation": ["r²SCAN single point with force-theorem magnetic anisotropy, stopped by an error, 3 runs (8 atoms, 360 k-points, spin-polarised): 61 to 93 s each on 16 vCPUs (AMD EPYC), summing to 3.6 min."]}}